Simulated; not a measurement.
{"formula": "ZnSnTeO6", "space_group": "P321", "property": "Seebeck coefficient against doping and temperature", "of": {"carriers": "holes"}, "method": {"name": "Boltzmann equation at a constant relaxation time, on r²SCAN's bands with spin–orbit coupling", "program": "The DFT code and BoltzTraP2 26.3.1", "known_error": "In our only tests with gaps over 1 eV in r²SCAN, on three oxides and TiCoSb, whose gaps reach 2.2 eV, it fell short of all 14 measured coefficients, typically by a third."}, "notes": ["BoltzTraP2 interpolated the bands from 51 k-points that symmetry leaves distinct, and misses further points near the edges by about 6 meV.", "Each mass is that of one parabolic band with as many holes and the same conductivity or Seebeck coefficient.", "The values without an axis are for grains of all orientations side by side.", "While one sign of carrier conducts, the coefficient depends on how the relaxation time changes with energy, and not on its length. The second set of values has scattering in proportion to the density of states, which in doped crystals missed measurements by more, nearly always falling short, and sometimes had the wrong sign.", "Doping only moves the Fermi level in the static crystal's bands, which is crude at 10²¹ per cm³. Phonon drag and polarons are left out, and whether the crystal can be so doped or so heated isn't calculated.", "The remaining notes are on the crystal's structure and ground state.", "The gap of an oxide of Zn, Cd, In or tetravalent Sn in r²SCAN is often half the real one."], "caution": "Some of these results are doubtful; see the notes after them.", "values": {"net_doping_per_cm3": [1e+18, 1e+19, 1e+20, 1e+21], "seebeck_coefficient_microvolt_per_K": {"300 K": [757, 559, 363, 180], "600 K": [833, 635, 437, 240], "900 K": [868, 670, 471, 273]}, "seebeck_coefficient_with_scattering_by_density_of_states_microvolt_per_K": {"300 K": [643, 445, 252, 89], "600 K": [768, 570, 373, 184], "900 K": [826, 628, 430, 235]}, "seebeck_coefficient_by_axis_microvolt_per_K": {"a": {"300 K": [727, 529, 334, 162], "600 K": [838, 640, 442, 249], "900 K": [884, 685, 487, 291]}, "c": {"300 K": [780, 582, 384, 192], "600 K": [830, 632, 433, 234], "900 K": [857, 659, 460, 261]}}, "conductivity_over_relaxation_time_1e18_per_ohm_m_s": {"300 K": [0.0053, 0.053, 0.51, 4.4], "600 K": [0.0029, 0.029, 0.29, 2.7], "900 K": [0.0021, 0.021, 0.21, 2.0]}, "conductivity_over_relaxation_time_by_axis_1e18_per_ohm_m_s": {"a": {"300 K": [0.0034, 0.034, 0.33, 2.4], "600 K": [0.0017, 0.017, 0.17, 1.6], "900 K": [0.0013, 0.013, 0.13, 1.2]}, "c": {"300 K": [0.009, 0.09, 0.89, 8.2], "600 K": [0.0054, 0.054, 0.53, 5.0], "900 K": [0.0036, 0.036, 0.36, 3.4]}}, "fermi_level_below_the_valence_band_top_eV": {"300 K": [-0.16, -0.1, -0.04, 0.03], "600 K": [-0.4, -0.28, -0.16, -0.03], "900 K": [-0.65, -0.47, -0.29, -0.11]}, "conductivity_mass_in_electron_masses": {"300 K": [5.3, 5.4, 5.5, 6.5], "600 K": [9.6, 9.6, 9.7, 10], "900 K": [14, 14, 14, 14]}, "seebeck_mass_in_electron_masses": {"300 K": [7.7, 7.7, 7.8, 8.1], "600 K": [6.9, 6.9, 6.9, 6.7], "900 K": [6.1, 6.1, 6.1, 5.9]}, "highest_power_factor_over_relaxation_time_1e10_W_per_m_K2_s": {"300 K": 14, "600 K": 16, "900 K": 15}, "doping_at_that_power_factor_per_cm3": {"300 K": 1e+21, "600 K": 1e+21, "900 K": 1e+21}, "seebeck_coefficient_at_that_power_factor_microvolt_per_K": {"300 K": 180, "600 K": 240, "900 K": 273}, "gap_of_these_bands_eV": 2.29}, "structure": {"cell": {"a": 8.767, "c": 4.685}, "sites": [["Zn", "3e", 0.3701, 0, 0], ["Sn", "3f", 0.6986, 0, 0.5], ["Te", "1a", 0, 0, 0], ["Te", "2d", "1/3", "2/3", 0.4872], ["O", "6g", 0.0935, 0.2097, 0.2259], ["O", "6g", 0.1225, 0.5852, 0.2623], ["O", "6g", 0.2217, 0.4543, 0.7167]], "relaxed_in": "r²SCAN", "starting_structure": "a guess, made by putting other elements into another crystal's structure, and relaxing or resizing it with learned potentials"}, "ground_state": {"method": "r²SCAN", "program": "dft", "energy_above_hull_meV_per_atom": 0, "magnetic_order": "none"}, "notes_on_the_results": {"notes": ["The holes are so heavy that they may hop rather than move in bands, which the calculation assumes.", "The bands have a gap of 2.29 eV, against a gap of 2.29 eV without spin–orbit coupling.", "Within 0.3 eV of their top, the valence bands have maxima at Γ (one valley), at a point near k = (0, 0, 0.32) (2 valleys, 0.01 eV lower), at a point near k = (0.46, 0, 0.33) (2 valleys, 0.07 eV lower), at Γ (one valley, 0.12 eV lower) and further off at other points. Here k is in the reciprocal axes of the conventional cell. Valleys with a barrier of under 15 meV between them count as one.", "The highest power factor is sought among the dopings of 10¹⁷ to 10²¹ per cm³ that give the coefficient the carriers' own sign, and leave the Fermi level within 0.5 eV of the gap. At 300, 600 and 900 K it is still rising at one of those limits."]}, "run_times": {"this_property": ["r²SCAN+SOC single point with band energies, 3 runs (27 atoms, 36 k-points): from 33 s (bands at 12 k-points) to 67 s (bands at 44 k-points) on 16 vCPUs, summing to 2.2 min.", "BoltzTraP2, band interpolation and Boltzmann transport (27 atoms, 38 bands, 51 irreducible k-points): 8 s on 4 vCPUs (AMD EPYC).", "BoltzTraP2, band interpolation and search for valleys (27 atoms, 38 bands, 51 irreducible k-points): 4 s on 4 vCPUs (AMD EPYC).", "Together these used 37 vCPU-minutes."]}}